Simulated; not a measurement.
{"formula": "Rb3PbNp2O9", "space_group": "P-3m1", "property": "relaxed structure and formation energy", "method": {"name": "r²SCAN+U (U = 1 eV on Np)", "program": "dft", "known_error": "On 18 oxides and halides of Np and Pu in our tests, each left out of the fit of its elements' energies, it missed measured formation enthalpies by 0.04 eV per atom on average, but, partly against estimated enthalpies, it put some halides 0.05 to 0.27 too low."}, "notes": ["A learned potential took the relaxation's first steps, and DFT finished it. No distortion of lower symmetry was looked for, except any that an order of spins or orbitals brings, so the crystal may be unstable against one.", "The values with spin–orbit coupling rest on a further run, with no atom moved and the spins started along c. All the others leave it out. Without spin–orbit coupling, the formation energy of a compound of Pb or Bi is probably too low.", "The hull is built from a list of measured and predicted phases of these elements, in the same method. Most of those were relaxed by a learned potential and then loosely by DFT, which in a few left the potential's cell as it was.", "The energies of the metals with a U, and of O₂, F₂ and Cl₂, each have a shift that is fitted to measured formation enthalpies.", "A label such as Rb1 counts that element's sites, in the structure's order.", "The formation energy is relative to bcc Rb, fcc Pb, Np's fitted energy and O₂'s fitted energy.", "Our list of phases has no other structure of this formula, so none was compared.", "The moments on neptunium are the spins alone, without the orbital moment, which opposes the spin and is usually as large or larger. The real moments on neptunium, and their order, may be quite different, or they may vanish.", "Neptunium has no stable isotope, so this crystal is radioactive.", "Its gap is called direct or indirect in the zone of the magnetic cell, which is twice as large as the crystal's primitive cell and folds its bands.", "The formation energy isn't corrected for spin–orbit coupling.", "In our tests on NpO₂ and PuO₂, the gap in r²SCAN+U was 0.9 to 1.4 eV too narrow (against the measured gaps in McCleskey et al., J. Appl. Phys. 113, 013515, 2013).", "r²SCAN+U can choose the wrong magnetic order, or give one to a crystal that really has none."], "caution": "Some of these results are doubtful; see the notes after them.", "values": {"formation_energy_eV_per_atom": -2.422, "energy_above_hull_meV_per_atom": 43, "band_gap_eV": 0.65, "gap_is_direct": false, "least_direct_gap_eV": 0.7, "density_g_per_cm3": 7.44, "volume_Å3_per_atom": 16.09, "magnetic_order": "antiferromagnetic", "kind_of_order_is_decided_in_this_method": true, "net_moment_μB_per_formula_unit": 0.0, "band_gap_with_spin_orbit_eV": 0.59, "dimensions_of_bonding": 3, "is_polar": false, "nearest_neighbours_Å": {"Np–O": 2.02, "Pb–O": 2.31, "Rb–O": 3.03}, "neighbours": {"Rb1": "12 O (6 at 3.03 and 6 at 3.05 Å) [RbO₁₂ cuboctahedron]", "Rb2": "12 O (3 at 3.05, 6 at 3.06 and 3 at 3.10 Å) [RbO₁₂ cuboctahedron]", "Pb": "6 O at 2.31 Å [PbO₆ octahedron]", "Np": "6 O (3 at 2.02 and 3 at 2.15 Å) [NpO₆ octahedron]", "O1": "2 Np at 2.15 Å (180° apart) and 4 Rb (2 at 3.05 and 2 at 3.10 Å)", "O2": "1 Np at 2.02 Å, 1 Pb at 2.31 Å and 4 Rb (1 at 3.03, 1 at 3.05 and 2 at 3.06 Å)"}, "shortest_distances_of_other_pairs_Å": {"Rb–Np": 3.72, "Rb–Pb": 3.72}, "lowest_mixture_of_other_formulas": [{"formula": "Rb4PbNp3O12", "space_group": "Im-3m", "share_of_atoms": 0.667, "formation_energy_eV_per_atom": -2.608, "structure_is_from": "Alexandria"}, {"formula": "Rb2NpO4", "space_group": "I4/mmm", "share_of_atoms": 0.233, "formation_energy_eV_per_atom": -2.655, "structure_is_from": "the Materials Project"}, {"formula": "PbO2", "space_group": "P4_2/mnm", "share_of_atoms": 0.1, "formation_energy_eV_per_atom": -1.063, "structure_is_from": "the Materials Project"}], "energy_above_that_mixture_meV_per_atom": 43}, "structure": {"cell": {"a": 6.098, "c": 7.494}, "sites": [["Rb", "1a", 0, 0, 0], ["Rb", "2d", "1/3", "2/3", 0.34], ["Pb", "1b", 0, 0, 0.5], ["Np", "2d", "1/3", "2/3", 0.836], ["O", "3e", 0.5, 0, 0], ["O", "6i", 0.1767, 0.8233, 0.6815]], "relaxed_in": "r²SCAN+U (U = 1 eV on Np)", "before_relaxation": {"source": "a calculated one from the Alexandria database", "space_group": "P-3m1", "cell": {"a": 6.256, "c": 7.731}, "sites": [["Rb", "1a", 0, 0, 0], ["Rb", "2d", "1/3", "2/3", 0.3431], ["Pb", "1b", 0, 0, 0.5], ["Np", "2d", "1/3", "2/3", 0.845], ["O", "3e", 0.5, 0, 0], ["O", "6i", 0.1841, 0.8159, 0.6964]]}}, "notes_on_the_results": {"notes": ["Through its 6 O, Pb shares corners with 6 Np. Through its 6 O, Np shares corners with 3 Pb and 3 Np (Np–O–Np 180°). That count leaves out Rb.", "Occupations of the f shells' natural orbitals, out of 1 for each spin, with U = 1 eV on Np: Np, majority 1.00, 0.41, 0.39 × 2, 0.14 × 3 and minority 0.22 × 3, 0.14, 0.13 × 2, 0.00. These 5f orbitals are found without spin–orbit coupling, which would mix them, so the real states are combinations of them.", "The electrons with a U may settle in several states, and this is the lowest that a search found in this cell.", "Spin–orbit coupling changes the gap by at most a third, and on average narrows the direct gaps by under a third of the least one, so the bands are taken not to be inverted by it."]}, "run_times": {"relaxation_and_ground_state": ["The learned potential PET-OMat, first guess at the structure, which DFT may not use (15 atoms): 6 s on 4 vCPUs (AMD EPYC).", "r²SCAN+U single point, 11 runs: from 18 s (15 atoms, 100 k-points, light settings) to 74 s (15 atoms, 100 k-points, spin-polarised, light settings) on 4 vCPUs (Intel Xeon), summing to 7.5 min.", "r²SCAN+U single point, 9 runs: from 20 s (30 atoms, 50 k-points, spin-polarised, light settings) to 81 s (30 atoms, 72 k-points, spin-polarised, light settings) on 16 vCPUs (Intel Xeon), summing to 5.9 min.", "r²SCAN+U search for the lowest filling of the orbitals, 2 runs (spin-polarised, light settings): 25 s (30 atoms, 9 k-points) and 2.8 min (15 atoms, 18 k-points) on 4 vCPUs (Intel Xeon).", "r²SCAN+U relaxation, 3 runs (15 atoms): from 13 s (144 k-points, 2 steps) to 75 s (100 k-points, 7 steps) on 16 vCPUs, summing to 2.5 min.", "r²SCAN+U single point with band energies, 4 runs (30 atoms, spin-polarised): from 14 s (72 k-points, bands at 13 k-points) to 69 s (72 k-points, bands at 52 k-points) on 16 vCPUs, summing to 2.2 min.", "r²SCAN+U+SOC single point with band energies, 2 runs (30 atoms, 36 k-points): 1.9 min (bands at 11 k-points) and 38 min (with a search for the band edges over many further k-points) on 16 vCPUs.", "Together these used 14 vCPU-hours."]}}